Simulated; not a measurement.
{"formula": "RbMgZnF6", "space_group": "Imma", "property": "magnetocrystalline anisotropy and orbital moments", "method": {"name": "r²SCAN with spin–orbit coupling, by second variation with a local stand-in for r²SCAN's exchange–correlation kernel in the spins' response", "program": "dft", "known_error": "On 20 ferromagnetic metals in our tests, given their measured structures and orders, it had the measured easy direction for 15 and the anisotropy constant within a factor of two for 10, but another order can reverse its sign."}, "notes": ["These values belong to the calculated collinear order, which may well not be the real one, and another order would have others.", "The finest k-mesh has 1,440 points, with 148 empty bands and a smearing of 0.1 eV.", "An element's sites are numbered as they come in the structure.", "The remaining notes are on the crystal's structure and ground state.", "Without a U, r²SCAN can turn an insulating oxide or halide with moments into a metal.", "r²SCAN can give a metal moments that are too large, or that the real one lacks, and can choose the wrong order."], "caution": "Some of these results are doubtful; see the notes after them.", "values": {"anisotropy_constant_MJ_per_m3": null}, "structure": {"cell": {"a": 7.109, "b": 7.366, "c": 10.1}, "sites": [["Rb", "4e", 0, 0.25, 0.6181], ["Mg", "4c", 0.25, 0.25, 0.25], ["Zn", "4a", 0, 0, 0], ["F", "4e", 0, 0.25, 0.3252], ["F", "4e", 0, 0.25, 0.9339], ["F", "16j", 0.1935, 0.0485, 0.1254]], "relaxed_in": "r²SCAN", "starting_structure": "a calculated one from the Alexandria database"}, "ground_state": {"method": "r²SCAN", "program": "dft", "energy_above_hull_meV_per_atom": 29, "magnetic_order": "ferromagnetic"}, "notes_on_the_results": {"notes": ["None of the figures below is given as a value, since it is an oxide or a halide that comes out as a metal, which is often false and then spoils the anisotropy.", "Spin–orbit coupling is added to the collinear state by second variation. In r²SCAN the spin moments within atomic spheres are Zn 0.29, F1 0.05, F2 0.13, F3 0.14 μB. The net spin moment gives μ₀M = 0.09 T.", "The easiest direction comes out as c. Spins along a cost 0.0029 meV per magnetic atom more, and along b, the hardest, 0.0352. The barrier between the first two is K = 0.0035 MJ/m³, to within about 0.0027 from the k-points and their smearing.", "Orbital moments within atomic spheres, in second variation, with the spins along c and then along a, and positive where parallel to the atom's spin: Zn 0.018 and 0.018 μB."]}, "run_times": {"this_property": ["r²SCAN single point with force-theorem magnetic anisotropy, 2 runs (18 atoms, 180 k-points, spin-polarised): 64 s and 4.9 min (1,440-point k-mesh for the non-self-consistent bands) on 16 vCPUs (Intel Xeon).", "pymatgen, Ewald sums of magnetic dipoles: 1 s on 4 vCPUs (Intel Xeon).", "Together these used 95 vCPU-minutes."]}}